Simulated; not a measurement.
{"formula": "KTl(BH4)2", "space_group": "R-3m", "property": "Bader charges", "method": {"name": "r²SCAN, with Bader's analysis of the density", "program": "our DFT code", "known_error": "In our tests on over 100 crystals, our DFT code's and VASP's mean charges of an element differed by 0.01 e in the median, and by about 0.3 e at most, in perchlorates, where our DFT code's match a calculation with all the electrons."}, "notes": ["A Bader charge is not an oxidation state: in a salt it's usually smaller, and in an alloy it also counts how the atoms share the space.", "Our own script averages the atoms' charges, and gives any maximum of the density on a bond between two like atoms of a non-metal or metalloid to those atoms.", "The values leave out spin–orbit coupling.", "The remaining notes are on the crystal's structure and ground state.", "The gap in r²SCAN is typically 20 to 30% too narrow, by our tests.", "With spin–orbit coupling a gap in r²SCAN is usually too narrow, so it needn't be nearer the real one than the gap without."], "structure": {"cell": {"a": 4.803, "c": 22.448}, "sites": [["K", "3a", 0, 0, 0], ["Tl", "3b", 0, 0, 0.5], ["B", "6c", 0, 0, 0.2541], ["H", "6c", 0, 0, 0.3087], ["H", "18h", 0.1386, 0.8614, 0.7645]], "relaxed_in": "r²SCAN", "starting_structure": "a calculated one, made by putting other elements into a structure from the Materials Project or the Crystallography Open Database and relaxing it with the learned potential PET-OMat"}, "values": {"mean_charges_e": {"K": 0.86, "Tl": 0.76, "B": 1.79, "H": -0.65}, "mean_basin_volumes_Å3": {"K": 20.9, "Tl": 32.1, "B": 4.1, "H": 11.0}}, "ground_state": {"method": "r²SCAN", "program": "our DFT code", "energy_above_hull_meV_per_atom": 3, "magnetic_order": "none"}, "run_times": {"this_property": ["Our DFT code, r²SCAN single point with Bader charges (12 atoms, 256 k-points): 12 s on 4 vCPUs (Intel Xeon)."]}}